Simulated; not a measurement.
{"formula": "Y2Ni", "space_group": "Cmc2_1", "property": "orbital make-up of the electronic states", "method": {"name": "r²SCAN, with Löwdin's projections of the states", "program": "our DFT code", "known_error": "In our tests on 61 crystals, our DFT code and VASP agreed within 0.05 eV on a centre and 1 point on a share nine times in ten, but another choice of orbitals often changes a share by 10 to 60% of itself, and typically moves a centre by 0.1 eV, or by 0.3 for an early metal's d and 0.7 for a metal's p."}, "notes": ["Our DFT code projects the states on free atoms' orbitals, made orthogonal by Löwdin's method, and our own script averages over energy, so counts and shares are approximate.", "A shell's centre is the mean energy of the middle 80% of its filled states, over all its element's atoms, and its marks are the means around their 10% and 90% points. Its count includes its share of the bonds, so a formally empty shell has one too.", "Energies are from the Fermi level, and states are counted down to −12 eV, or −17 for Y 4d. A shell may have gaps between its marks, so its centre is a mean and needn't be a level. Weight in a distant band can pull a mark far out, and the centre too.", "Densities of states are of both spins, and are converged to about 5%, except beside narrow peaks and in dips. Those at the Fermi level are averaged over about 0.1 eV, so beside a steep edge they take in its tail.", "The rest of the states lies in shells that aren't named, such as most elements' outer s, or in no orbital, as between the atoms. Most metals' empty p shells aren't projected on, so their neighbours' counts and shares take in part of that weight.", "The d shell of Y is wide enough to take in part of the neighbours' states, so its weight in the filled states and at the Fermi level can be too high."], "structure": {"cell": {"a": 3.567, "b": 12.438, "c": 6.616}, "sites": [["Y", "4a", 0, 0.0219, 0], ["Y", "4a", 0, 0.2819, 0.1632], ["Ni", "4a", 0, 0.3837, 0.7759]], "relaxed_in": "r²SCAN", "starting_structure": "a calculated one from the Alexandria database"}, "values": {"filled_shells": {"Y 4d": {"electrons_per_atom": 2.1, "centre_eV": -1.56, "lower_mark_eV": -3.0, "upper_mark_eV": -0.2}, "Ni 3d": {"electrons_per_atom": 8.9, "centre_eV": -1.97, "lower_mark_eV": -2.4, "upper_mark_eV": -1.4}}, "states_at_the_fermi_level_per_eV_per_atom": 0.97, "mean_states_per_eV_per_atom_in_ranges_from_the_fermi_level": {"−1.5 to 0 eV": 0.81, "−0.3 to 0 eV": 0.9, "0 to 0.3 eV": 1.03, "0 to 1.5 eV": 1.01}, "shares_at_the_fermi_level_percent": {"Y 4d": 68, "Ni 3d": 13, "the rest": 19}, "states_at_the_fermi_level_per_eV_per_atom_of_its_element": {"Y 4d": 0.99, "Ni 3d": 0.37}}, "ground_state": {"method": "r²SCAN", "program": "our DFT code", "energy_above_hull_meV_per_atom": 45, "magnetic_order": "none"}, "notes_on_the_results": {"notes": ["Within 1.5 eV of the Fermi level the density of states, per eV and atom and averaged over about 0.1 eV, is highest (1.36) at +1.35 eV. Within 1.5 eV of the Fermi level it is lowest (0.47) at −0.85 eV.", "The remaining notes are on the crystal's structure and ground state.", "Another structure of this formula, one from Alexandria in space group C2/m, lies 39 meV per atom below the crystal."]}, "run_times": {"this_property": ["Our DFT code, r²SCAN single point with density of states (6 atoms, 600 k-points, 3,610-point k-mesh for the density of states): 24 s on 16 vCPUs (AMD EPYC)."]}}